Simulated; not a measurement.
{"formula": "LuAuSn", "space_group": "F-43m", "property": "Mössbauer parameters", "of": {"nucleus": "119Sn"}, "method": {"name": "r²SCAN", "program": "dft", "known_error": "In our tests its isomer shifts missed 27 measured ones by 0.12 mm/s on average, and its splittings were typically a quarter off, and too large for tin(II)."}, "notes": ["The parameters are for atoms at rest. Velocities are for the γ ray of 23.87 keV.", "The isomer shift is against CaSnO₃ or SnO₂, from the density at the nucleus by a straight line that is fitted to the measured shifts of 27 sites. How well it ranks similar crystals hasn't been tested.", "The values leave out spin–orbit coupling.", "The remaining notes are on the crystal's structure and ground state.", "In an intermetallic compound, boride, carbide or silicide of a transition metal, the gap in r²SCAN can be too wide as well as too narrow."], "values": {"sites": {"Sn": {"isomer_shift_mm_per_s": 1.67, "quadrupole_splitting_mm_per_s": 0}}}, "structure": {"cell": {"a": 6.603}, "sites": [["Lu", "4a", 0, 0, 0], ["Au", "4c", 0.25, 0.25, 0.25], ["Sn", "4b", 0.5, 0.5, 0.5]], "relaxed_in": "r²SCAN", "starting_structure": "a measured one from the Crystallography Open Database"}, "ground_state": {"method": "r²SCAN", "program": "dft", "energy_above_hull_meV_per_atom": 0, "magnetic_order": "none"}, "notes_on_the_results": {"notes": ["By Löwdin's projections, Sn's valence shell holds 1.40 s and 3.21 p electrons. These counts move charge from anions to cations, so they compare only between sites with like neighbours, and to about 0.03 electron. In a few test crystals an s electron was worth about +3.6 mm/s of shift, and a p electron −0.4."]}, "run_times": {"this_property": ["r²SCAN single point with electric field gradients, 2 runs (3 atoms): 11 s (5,488 k-points) and 38 s (24×24×24 k-mesh) on 4 vCPUs (AMD EPYC).", "r²SCAN single point (3 atoms, 14×14×14 k-mesh): 8 s on 4 vCPUs (AMD EPYC).", "Together these used 3.8 vCPU-minutes."]}}